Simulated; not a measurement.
{"formula": "V3GeC", "space_group": "Cmcm", "property": "surface energy and work function", "of": {"face": "(0 0 1)", "terminations": ["V, with C at 0.38 Å beneath it as cut", "VGe, with V at 1.58 Å beneath it as cut"]}, "method": {"name": "r²SCAN on a slab", "program": "dft", "known_error": "In our r²SCAN tests, work functions were 0.2 eV too low on average and up to 0.7 (37 faces of 16 crystals), and five elements' mean surface energies within 21% of measurement; compounds' are untested."}, "notes": ["The surface stress is rough: in our test on one face of a metal, it went from 0.8 to 1.9 N/m with the mesh and the thickness.", "The cut breaks 32.9 V–V (2.78 to 3.15 Å), 19.7 V–Ge (2.53 to 2.59 Å) and 6.6 V–C (2.00 Å) bonds per nm², for the two new faces together.", "The slab's two sides differ, so its energy and stress are their means, and any pair of numbers is in the order of the terminations.", "The slab is bare and stoichiometric. A learned potential (PET-OMat) chose its cut and starting positions, from which r²SCAN relaxed it, with its middle held. A reconstruction may have been missed, and no other thickness was tried."], "structure": {"cell": {"a": 3.058, "b": 9.949, "c": 7.819}, "sites": [["V", "4c", 0, 0.0413, 0.25], ["V", "8f", 0, 0.3702, 0.0484], ["Ge", "4c", 0, 0.7438, 0.25], ["C", "4a", 0, 0, 0]], "relaxed_in": "r²SCAN", "starting_structure": "a calculated one from the Materials Project", "slab": {"atoms": 20, "thickness_A": 15.6, "surface_cell": {"a": 3.06, "b": 5.2, "gamma": 72.9}}}, "values": {"mean_surface_energy_J_per_m2": 2.48, "work_function_eV": [4.1, 4.23], "mean_tensile_surface_stress_averaged_over_directions_N_per_m": 3.7, "outer_atoms_move_out_from_slab_middle_A": [{"V": -0.19}, {"V": -0.19, "Ge": 0.17}]}, "ground_state": {"method": "r²SCAN", "program": "dft", "energy_above_hull_meV_per_atom": 0, "magnetic_order": "none"}, "run_times": {"this_property": ["The learned potential PET-OMat, first guess at the structure, which DFT may not use (10 atoms): 7 s on 4 vCPUs (Intel Xeon).", "The learned potential PET-OMat, screening and relaxations of candidate slabs, 3 runs (at most 112 atoms): from 35 s (1 face) to 3.2 min (13 faces) on 16 vCPUs (Intel Xeon), summing to 4.5 min.", "r²SCAN relaxation in a fixed cell, 5 runs (cell with vacuum): from 38 s (30 atoms, 60 k-points, 5 steps) to 2.3 min (60 atoms, 30 k-points, 6 steps) on 16 vCPUs, summing to 5.8 min.", "r²SCAN single point, 9 runs: from 18 s (10 atoms, 1,624 k-points) to 2.0 min (60 atoms, 63 k-points, cell with vacuum) on 16 vCPUs (AMD EPYC), summing to 6.8 min.", "Together these used 4.6 vCPU-hours.", "These runs were for 5 cuts of its faces together."]}}